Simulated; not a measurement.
{"material": "amorphous SiO₂/largely crystalline HfO₂ with an oxide layer of 50% Pr and 50% Ti, at 3.6×10¹⁴ cations/cm²", "family": "thinner and thicker dipole layers between amorphous silica and largely crystalline hafnia", "design": {"dopant": "Pr", "codopant": "Ti", "share": 50, "cations": 4}, "added_cations_1e14_per_cm2": {"Pr": 1.81, "Ti": 1.81}, "method": "Learned potentials made this structure. NEP89 quenched the two films, and PET-MAD relaxed them, and then, with every mass set to 25 u, melted the middle of the stack at 5000 K, held it at 3200 K for 4.5 ps, cooled it to 1400 K in 9 ps and then to 100 K, and relaxed it. r²SCAN in our DFT code at 500 eV (PAW, Γ point, dipole correction) then relaxed it for up to 12 steps, towards 0.12 eV/Å. Atoms tagged 0 stayed where the potentials put them, and those tagged 2 moved as one body. The undoped stacks' and crystalline oxides' values were calculated beforehand in our DFT code, with the same PAW files. A threshold shift is the vacuum step of a blank, which is the same stack with a layer of HfO₂, less this stack's. The learned potential is poor for open 4f shells, so it melted La in place of Pr, and only the DFT relaxation tells the two apart. There Pr is trivalent, with its 4f electrons held in the core, so their levels are left out of the gap. The blank's layer has as many cations as this one. What HSE06 adds to the blank is taken from a blank with eight. No cell was tested for whether bonds still join the silica to the hafnia.", "check_against_measurements": "At this dose the method failed its check. With La, Al and Y, mean shifts from the blank were 0.165 V off, where predicting no shift gives 0.166, though the three came out in the measured order. From the stack with no layer, which wasn't the check's zero, they were 0.05 V off. The measured values were interpolated or scaled from other doses, and the other elements and quantities are unchecked at this one. No measured shift was compared for Pr. Measured with Ti alone, in other stacks: about +0.25 V for 1 nm of its oxide (Maeng et al., Applied Physics Letters 96, 082905, 2010).", "limits": "There is no silicon channel, gate metal or fixed charge, and the layer was put at the interface by hand. The potentials have no explicit long-range electrostatics. PET-MAD's energies favour large dipoles more than r²SCAN's do, so it probably exaggerates differences between layers. The slab's free faces can set its gap. The melt's height is fixed by an assumed volume for each oxide, which the added thickness mostly repeats.", "note": "This is one small glass. Its step scatters from glass to glass by 0.6 to 1.2 V, depending on the layer, so only the mean of many is a prediction. A state's shares are as our DFT code divides it among the atoms, and another division would give other shares.", "caution": "Some of these results are doubtful; see the notes after them.", "zero_of_the_shifts": "The blank only adds HfO₂ to HfO₂, which should shift nothing, yet its vacuum step lies 0.21 ± 0.05 V from that of the stack with no layer, for an unknown cause. So the zero of these shifts is unsure by about that much, and those from the blank were mostly more negative than the measured ones.", "threshold_shift_of_all_cells_V": {"mean": -0.266, "standard_error": 0.067, "cells": 128, "mean_from_the_stack_with_no_layer": -0.053}, "r2SCAN": {"vacuum_step_hafnia_less_silica_eV": -0.605, "slab_gap_eV": 3.651, "highest_filled_state_shares": {"Si": 0.0, "O": 0.95, "Hf": 0.05, "Ti": 0.0, "Pr": 0.0}, "lowest_empty_state_shares": {"Si": 0.01, "O": 0.22, "Hf": 0.04, "Ti": 0.72, "Pr": 0.01}, "threshold_shift_V": -0.953, "largest_force_left_eV_per_angstrom": 0.094, "dopants": {"Pr": {"effective_coordination_number": 5.45, "oxygen_bond_angstrom": 2.408, "share_of_its_oxygens_on_Si": 0.31, "share_of_its_oxygens_on_Hf": 0.77}, "Ti": {"effective_coordination_number": 4.01, "oxygen_bond_angstrom": 1.815, "share_of_its_oxygens_on_Si": 0.5, "share_of_its_oxygens_on_Hf": 0.5}}, "Si_O_Si_bridges": 43, "oxygens_on_one_Si": 10, "O_O_bonds": 0}, "structure_from_the_learned_potentials": {"cell_angstrom": [10.5, 10.5, 28.0], "elements": "Si O Si O Si O Si Si O O O Si O Si O O O Si O O O O Si O Si O O O O Si O O O O O O Si Si Si Si Si O O O O O Si O O O O O O O O O Si O O O Si Si O O O Si O Si O O Si Si O O Hf Hf O O Hf O Hf O O O O Hf Hf O Hf O Hf O O Hf O O O O O Hf O Hf O O O O Hf O O O O Hf O O Hf O O Hf Hf O O Hf O Hf Hf O Hf O O O Hf O O O Hf O O O O O O Hf Hf O O Ti O O O Pr O Ti O O Pr", "tags": "01010000111111011111110110011001001011101000011110000010000101001101001012122112212112211222111221112121111122121111221112221212122122122212122211111111111", "positions_angstrom": [[3.743, 9.258, 7.35], [4.808, 4.086, 10.919], [0.996, 9.025, 6.508], [4.262, 1.46, 10.836], [5.669, 6.847, 7.516], [3.729, 0.395, 7.564], [1.188, 6.043, 6.189], [9.689, 3.949, 5.958], [6.372, 9.214, 11.796], [0.244, 6.538, 12.58], [5.015, 6.215, 16.994], [8.676, 0.888, 9.391], [1.283, 8.046, 10.599], [1.436, 4.322, 10.975], [6.398, 7.084, 8.941], [1.174, 7.647, 15.788], [2.328, 1.022, 12.364], [5.678, 5.386, 11.517], [0.178, 4.502, 9.974], [8.398, 9.832, 9.82], [7.034, 5.32, 10.632], [0.793, 4.024, 12.45], [3.985, 4.706, 6.31], [10.237, 1.487, 13.147], [0.049, 5.141, 13.408], [5.349, 4.508, 5.385], [6.988, 3.467, 7.218], [8.802, 1.647, 10.85], [8.966, 4.956, 13.671], [10.188, 5.199, 8.623], [9.614, 4.097, 7.585], [5.093, 6.895, 11.69], [8.946, 6.193, 8.908], [3.477, 3.138, 6.549], [2.261, 5.708, 11.099], [4.702, 2.614, 8.631], [3.123, 0.277, 11.225], [0.823, 6.091, 16.216], [4.024, 2.914, 10.073], [4.295, 1.884, 7.246], [8.862, 1.132, 12.453], [2.595, 9.152, 6.201], [4.532, 5.652, 7.561], [8.241, 4.316, 5.252], [0.747, 9.041, 8.119], [2.447, 3.255, 10.245], [1.615, 7.025, 11.834], [8.178, 7.596, 10.97], [8.712, 9.997, 12.368], [8.18, 1.117, 6.214], [0.695, 7.567, 5.842], [9.844, 1.242, 8.224], [0.072, 10.287, 6.02], [0.232, 5.026, 5.372], [2.077, 10.468, 10.024], [2.716, 5.594, 5.785], [6.854, 4.629, 6.067], [5.634, 1.477, 6.434], [7.288, 1.22, 8.625], [3.91, 9.438, 11.681], [9.772, 1.103, 6.572], [7.909, 9.164, 11.243], [5.046, 8.304, 7.013], [3.22, 8.6, 8.743], [7.717, 1.794, 13.437], [7.677, 6.571, 9.822], [6.85, 6.189, 6.577], [1.775, 8.998, 9.391], [0.929, 5.877, 7.8], [10.278, 2.436, 5.774], [5.037, 8.432, 12.362], [7.044, 1.832, 7.129], [4.032, 3.219, 16.951], [3.124, 3.024, 20.735], [0.426, 8.42, 17.621], [1.876, 6.516, 22.321], [5.979, 4.771, 22.745], [9.923, 6.501, 17.032], [3.749, 9.894, 18.339], [0.729, 4.767, 22.748], [1.876, 3.019, 22.321], [3.618, 2.935, 14.006], [8.374, 3.018, 20.735], [5.581, 1.608, 15.176], [7.227, 7.782, 17.617], [9.788, 8.266, 21.217], [7.126, 3.019, 22.322], [1.942, 5.744, 17.33], [3.103, 2.763, 18.667], [0.731, 8.267, 22.742], [4.538, 8.271, 21.217], [5.653, 10.02, 20.932], [6.834, 2.465, 17.655], [3.551, 1.789, 15.557], [1.352, 1.864, 15.372], [0.731, 1.269, 22.744], [8.373, 6.522, 20.735], [9.44, 1.405, 19.01], [9.525, 8.215, 19.071], [5.684, 4.314, 17.352], [3.172, 4.772, 22.693], [8.477, 6.467, 18.578], [0.402, 6.515, 20.932], [1.224, 2.959, 18.332], [5.461, 9.846, 17.264], [2.115, 8.421, 18.565], [5.696, 8.032, 16.222], [7.155, 4.912, 18.546], [0.404, 3.019, 20.931], [3.122, 10.018, 20.734], [2.605, 7.509, 12.983], [9.788, 4.767, 21.218], [9.613, 4.8, 19.115], [0.726, 5.162, 14.908], [7.517, 1.889, 15.661], [0.962, 9.553, 14.021], [8.423, 1.272, 22.693], [1.875, 10.017, 22.318], [2.692, 8.621, 14.648], [2.591, 0.905, 17.459], [3.187, 0.04, 14.688], [9.789, 1.269, 21.217], [5.98, 1.269, 22.747], [7.124, 6.52, 22.32], [8.539, 3.163, 18.584], [3.173, 8.269, 22.692], [3.443, 6.649, 18.36], [3.172, 1.271, 22.686], [4.574, 8.167, 19.134], [8.42, 4.77, 22.69], [4.538, 4.77, 21.218], [9.265, 2.734, 16.666], [8.424, 8.27, 22.693], [8.372, 10.02, 20.736], [0.425, 1.61, 17.143], [5.652, 3.019, 20.933], [3.123, 6.519, 20.735], [5.981, 8.272, 22.744], [4.386, 1.21, 19.162], [0.4, 10.018, 20.931], [7.927, 0.143, 16.201], [4.54, 1.269, 21.216], [7.126, 10.019, 22.322], [5.652, 6.521, 20.93], [6.802, 4.183, 15.6], [1.263, 0.751, 13.825], [6.052, 4.823, 12.996], [6.963, 6.959, 14.93], [4.86, 8.414, 14.002], [5.39, 2.368, 12.972], [3.641, 8.247, 16.509], [7.299, 5.367, 14.316], [10.458, 10.178, 17.15], [4.194, 4.709, 19.009], [7.628, 10.102, 18.35]]}, "structure_after_r2SCAN": {"cell_angstrom": [10.5, 10.5, 28.0], "elements": "Si O Si O Si O Si Si O O O Si O Si O O O Si O O O O Si O Si O O O O Si O O O O O O Si Si Si Si Si O O O O O Si O O O O O O O O O Si O O O Si Si O O O Si O Si O O Si Si O O Hf Hf O O Hf O Hf O O O O Hf Hf O Hf O Hf O O Hf O O O O O Hf O Hf O O O O Hf O O O O Hf O O Hf O O Hf Hf O O Hf O Hf Hf O Hf O O O Hf O O O Hf O O O O O O Hf Hf O O Ti O O O Pr O Ti O O Pr", "tags": "01010000111111011111110110011001001011101000011110000010000101001101001012122112212112211222111221112121111122121111221112221212122122122212122211111111111", "positions_angstrom": [[3.743, 9.258, 7.35], [4.833, 4.025, 10.914], [0.996, 9.025, 6.508], [4.35, 1.41, 10.814], [5.669, 6.847, 7.516], [3.729, 0.395, 7.564], [1.188, 6.043, 6.189], [9.689, 3.949, 5.958], [6.404, 9.209, 11.636], [0.412, 6.424, 12.558], [5.288, 6.043, 16.867], [8.688, 0.85, 9.36], [1.311, 8.021, 10.591], [1.497, 4.258, 10.868], [6.398, 7.084, 8.941], [1.511, 7.408, 15.647], [2.421, 0.979, 12.317], [5.74, 5.307, 11.462], [0.185, 4.461, 9.945], [8.437, 9.78, 9.743], [7.066, 5.227, 10.533], [0.955, 3.896, 12.351], [3.985, 4.706, 6.31], [10.394, 1.319, 13.07], [0.241, 4.995, 13.33], [5.349, 4.508, 5.385], [6.988, 3.467, 7.218], [8.871, 1.586, 10.811], [9.16, 4.783, 13.558], [10.188, 5.199, 8.623], [9.614, 4.097, 7.585], [5.194, 6.825, 11.567], [8.946, 6.193, 8.908], [3.477, 3.138, 6.549], [2.315, 5.653, 10.928], [4.702, 2.614, 8.631], [3.199, 0.229, 11.182], [1.144, 5.863, 16.09], [4.05, 2.862, 10.075], [4.295, 1.884, 7.246], [9.006, 1.039, 12.387], [2.595, 9.152, 6.201], [4.532, 5.652, 7.561], [8.241, 4.316, 5.252], [0.747, 9.041, 8.119], [2.475, 3.174, 10.138], [1.734, 6.946, 11.756], [8.196, 7.534, 10.963], [8.77, 9.919, 12.3], [8.18, 1.117, 6.214], [0.695, 7.567, 5.842], [9.844, 1.242, 8.224], [0.072, 10.287, 6.02], [0.232, 5.026, 5.372], [2.109, 10.461, 10.003], [2.716, 5.594, 5.785], [6.854, 4.629, 6.067], [5.634, 1.477, 6.434], [7.288, 1.22, 8.625], [3.96, 9.361, 11.579], [9.772, 1.103, 6.572], [7.958, 9.115, 11.169], [5.046, 8.304, 7.013], [3.22, 8.6, 8.743], [7.908, 1.757, 13.36], [7.671, 6.536, 9.804], [6.85, 6.189, 6.577], [1.78, 8.99, 9.392], [0.929, 5.877, 7.8], [10.278, 2.436, 5.774], [5.118, 8.362, 12.222], [7.044, 1.832, 7.129], [4.331, 3.029, 16.795], [3.497, 2.786, 20.566], [0.787, 8.186, 17.472], [2.248, 6.277, 22.153], [6.352, 4.532, 22.576], [10.251, 6.278, 16.891], [4.094, 9.681, 18.184], [1.102, 4.528, 22.579], [2.249, 2.78, 22.152], [3.837, 2.847, 13.881], [8.746, 2.779, 20.567], [5.802, 1.414, 14.994], [7.577, 7.54, 17.462], [10.16, 8.028, 21.048], [7.498, 2.78, 22.153], [2.277, 5.526, 17.19], [3.432, 2.515, 18.508], [1.104, 8.028, 22.573], [4.911, 8.032, 21.048], [6.026, 9.781, 20.763], [7.09, 2.292, 17.5], [3.796, 1.654, 15.377], [1.577, 1.693, 15.273], [1.104, 1.03, 22.576], [8.746, 6.283, 20.566], [9.766, 1.177, 18.831], [9.867, 7.99, 18.904], [5.966, 4.14, 17.218], [3.545, 4.533, 22.525], [8.827, 6.23, 18.431], [0.774, 6.276, 20.763], [1.555, 2.743, 18.185], [5.868, 9.632, 17.193], [2.443, 8.186, 18.458], [6.001, 7.847, 16.139], [7.479, 4.713, 18.382], [0.776, 2.78, 20.762], [3.495, 9.779, 20.565], [2.815, 7.374, 12.838], [10.161, 4.528, 21.05], [9.944, 4.553, 18.942], [0.967, 4.937, 14.794], [7.746, 1.716, 15.54], [1.175, 9.338, 13.919], [8.796, 1.033, 22.524], [2.247, 9.778, 22.15], [2.96, 8.478, 14.526], [2.9, 0.686, 17.326], [3.376, -0.098, 14.521], [10.161, 1.03, 21.049], [6.353, 1.03, 22.578], [7.497, 6.281, 22.152], [8.81, 2.951, 18.435], [3.546, 8.03, 22.523], [3.748, 6.423, 18.281], [3.545, 1.032, 22.518], [4.92, 7.93, 18.966], [8.792, 4.531, 22.521], [4.911, 4.531, 21.049], [9.538, 2.533, 16.542], [8.796, 8.031, 22.525], [8.745, 9.782, 20.567], [0.696, 1.398, 17.053], [6.025, 2.78, 20.764], [3.496, 6.28, 20.566], [6.354, 8.033, 22.575], [4.736, 0.987, 18.999], [0.772, 9.779, 20.763], [8.263, -0.014, 15.996], [4.913, 1.03, 21.047], [7.499, 9.78, 22.154], [6.025, 6.282, 20.761], [7.034, 4.023, 15.444], [1.411, 0.56, 13.77], [6.194, 4.723, 12.906], [7.213, 6.839, 14.764], [5.046, 8.303, 13.848], [5.643, 2.311, 12.832], [3.954, 8.18, 16.381], [7.506, 5.23, 14.186], [10.78, 9.931, 17.013], [4.54, 4.48, 18.864], [8.086, 9.808, 18.16]]}, "notes_on_the_results": {"known_limit": "Where our DFT code holds a lanthanide's 4f shell in the core, it uses pslibrary's PAW files with an added f projector. That projector was set by agreement with VASP, so a repeat in VASP isn't wholly independent. "}, "run_times": ["melt and quench of 2 cells with the learned potential PET-MAD, 64 runs (155 atoms): 2,982 to 7,378 s each on 4 vCPUs (AMD EPYC, Intel Xeon).", "r²SCAN relaxation in our DFT code, 128 runs (155 atoms): 131 to 1,157 s each on 16 vCPUs (AMD EPYC, Intel Xeon).", "HSE06 single point in our DFT code, 4 runs (155 atoms): 582 to 663 s each on 16 vCPUs (AMD EPYC)."]}